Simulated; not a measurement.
{"formula": "NaCaSb", "space_group": "P-62m", "property": "refractive index and optical absorption", "method": {"name": "r²SCAN+rVV10 by independent particles, moved to HSE06's gap, without excitons, local fields, phonons or spin–orbit coupling", "program": "dft", "known_error": "In our tests on 54 crystals with direct gaps over 1.2 eV, it missed the refractive index measured below the gap by 3% on average, while Abbe numbers were about a quarter too high, and absorption near the edge was often only half the measured."}, "notes": ["If p, d or f levels of Sb form a band edge, spin–orbit coupling mixes them, which can brighten a weak or forbidden transition, though not one that parity forbids, and can shrink the spread between polarisations.", "The onsets share the error of HSE06's gap. In our tests on 150 semiconductors to which it gave 1 to 4 eV, HSE06 missed the measured gap by 0.3 eV on average, and was up to about 1 eV too narrow in ionic ones.", "The remaining notes are on the crystal's structure and ground state.", "The gap in r²SCAN+rVV10 is typically 20 to 30% too narrow, by our tests.", "With spin–orbit coupling a gap in r²SCAN+rVV10 is usually too narrow, so it needn't be nearer the real one than the gap without."], "caution": "Some of these results are doubtful; see the notes after them.", "values": {"refractive_index_at_long_wavelengths": 2.91, "electronic_permittivity": 8.5, "refractive_index_at_589_nm": 3.79, "refractive_index_at_589_nm_by_polarisation": {"across c": 3.66, "along c": 4.06}, "birefringence_at_long_wavelengths": 0.009, "birefringence_at_589_nm": 0.401, "abbe_number": null, "onset_of_direct_absorption_at_1_per_μm_eV": 2.07, "onset_above_band_gap_eV": 0.56, "onset_of_direct_absorption_at_10_per_μm_eV": 2.47, "direct_absorption_at_589_nm_per_μm": 2.4, "efficiency_of_an_ideal_solar_cell_0.5_μm_thick_by_direct_absorption_percent": 19.9}, "structure": {"cell": {"a": 7.962, "c": 4.675}, "sites": [["Na", "3f", 0.2433, 0, 0], ["Ca", "3g", 0.5844, 0, 0.5], ["Sb", "1b", 0, 0, 0.5], ["Sb", "2c", "1/3", "2/3", 0]], "relaxed_in": "r²SCAN+rVV10", "starting_structure": "a calculated one from the Open Quantum Materials Database"}, "ground_state": {"method": "r²SCAN+rVV10", "program": "dft", "energy_above_hull_meV_per_atom": 0, "magnetic_order": "none"}, "notes_on_the_results": {"notes": ["Every transition is moved up by 0.19 eV, which makes the least direct gap 1.51 eV, as in HSE06. That is also its band gap.", "The transition across r²SCAN+rVV10's least direct gap, at Γ, is weak: its Kane energy 2|p|²/m is 0.60 eV, as a mean over polarisations (0.00 across c and 1.8 along c). The first transition at that point whose mean Kane energy is 1 eV or more lies 0.56 eV higher.", "Direct absorption that is under 1 per μm, but can still matter in a thick piece, begins at the least direct gap of 1.51 eV.", "Some polarisation reaches 1 per μm at 1.58 eV, and at 2.41 eV all of them do, a spread of 0.83 eV. By axis, it is first reached at 2.41 eV across c and 1.58 eV along c. In between, the strongest absorption falls back to 1.0 per μm, at 2.00 eV.", "Up to 9 eV, the mean ε₂, smoothed by 0.1 eV, has a peak of 20 at 3.3 eV.", "Light of 589 nm lies above the direct gap, so the index there is the real part of a complex one, which we haven't tested and which can change fast with the wavelength. The mean index rises by 1.1167 from 656 to 486 nm, for an Abbe number of 2.5, which doesn't count, since the crystal absorbs at or near those wavelengths.", "Sunlight (AM1.5G) offers 28.7 mA/cm² above the band gap of 1.51 eV, of which a film 500 nm thick on a mirror, with no reflection at its front, absorbs 18.0. With only the radiative loss of a perfect absorber with that gap, a film's efficiency would be 19.9%.", "Spin–orbit coupling, which is left out, narrows the least direct gap by 0.13 eV, and may move the onsets by as much."]}, "run_times": {"this_property": ["HSE06 single point with band energies (9 atoms, 96 k-points, bands at 2 k-points): 31 s on 16 vCPUs (AMD EPYC).", "r²SCAN+rVV10 single point with independent-particle optics (9 atoms, 96 k-points, 112 bands, k·p interpolation between the k-points): 59 s on 4 vCPUs (AMD EPYC).", "r²SCAN+rVV10 single point with independent-particle optics (9 atoms, 96 k-points, 1 k-point for the optics, 30 empty bands): 27 s on 4 vCPUs (AMD EPYC).", "Together these used 14 vCPU-minutes."]}}